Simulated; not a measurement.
{"series": "A free film of a compound in the phase polar orthorhombic (Pca2₁) with (101) faces, 8 layers of cations thick, at its crystal's own lattice, with 4 × (H2O taken up) on each face of the cell", "what_changes": "the compound", "about": "These values are gathered from the members' own records, and the series may have further members that aren't given here. A pair of members is compared in the methods that have both. The methods disagree on it if two put it in opposite orders, each by more than any stated margin, and it's otherwise too close to tell if one is within that margin. Signs are counted likewise. A percentage is null where the mean size is within the margin. Agreement between methods doesn't show that they're right.", "quantities": [{"quantity": "the film's energy over the compound's usual crystal, against free H2O at 0 K, in meV per cation", "methods_and_checks": ["Single points, in VASP unless another code is named, on r²SCAN+rVV10 structures that the learned potential PET-MAD searched, at 0 K with static nuclei. One-shot HSE06 is HSE06's energy and levels on r²SCAN+rVV10's orbitals, without self-consistency. r²SCAN+rVV10's adsorption energies of water, with no vibrations, against 10 heats measured on oxides' powders: 39% off on average (our mark is 25%), and 10 are too large in size; the changes between them are 59% off (mark 50%), and 26 of 33 go the right way. This missed our marks. r²SCAN+rVV10's adsorption energies of water and ammonia, with no vibrations, against 6 from thermal desorption off single faces of TiO2 and MgO: 24% off on average (our mark is 25%), and 5 are too large in size; the changes between them are 40% off (mark 50%), and 6 of 6 go the right way. This met our marks. r²SCAN+rVV10's surface energies with water, against 7 measured on powders: 62% off on average (our mark is 25%), and 0 are too large in size; the changes between them are 92% off (mark 50%), and 13 of 17 go the right way. This missed our marks. A search with twice the effort, from another seed, found a lower form, by over 0.02 J/m², in 3 of 34 films with an ending or moved ions that keep their phase. The largest gain was 0.09 J/m², or 8% of their mean surface energy. The records give the forms so found, but a film with no such start may have missed as much."], "members": [{"member": "HfO2", "note": "A film that we count as having left this phase is 0.34 J/m² lower in r²SCAN+rVV10. Its faces have over 11 μC/cm² of uncancelled charge. Any faces with which it leaves its phase are passed over, so its faces needn't be those that it has at other thicknesses. The bare film that its change counts from is only metastable, 0.27 J/m² over one that has left the phase, in r²SCAN+rVV10. Some of its molecules are on no cation, and its levels depend on how those are turned, so they aren't compared.", "r²SCAN+rVV10": -37.0, "r²SCAN": -27.4, "PBEsol": -51.4, "LDA": -180.8, "one-shot HSE06": 20.7}, {"member": "ZrO2", "note": "A film that we count as having left this phase is 0.31 J/m² lower in r²SCAN+rVV10. Its faces have over 11 μC/cm² of uncancelled charge. Any faces with which it leaves its phase are passed over, so its faces needn't be those that it has at other thicknesses. The bare film that its change counts from is only metastable, 0.24 J/m² over one that has left the phase, in r²SCAN+rVV10. Some of its molecules are on no cation, and its levels depend on how those are turned, so they aren't compared.", "r²SCAN+rVV10": -56.7, "r²SCAN": -49.0, "PBEsol": -68.6, "LDA": -192.7, "one-shot HSE06": -3.9}, {"member": "Hf0.5Zr0.5O2", "note": "A film that we count as having left this phase is 0.30 J/m² lower in r²SCAN+rVV10. Its faces have over 11 μC/cm² of uncancelled charge. The first empty level of the film lies so near the vacuum's that it may be a state of the vacuum. Any faces with which it leaves its phase are passed over, so its faces needn't be those that it has at other thicknesses. The bare film that its change counts from is only metastable, 0.21 J/m² over one that has left the phase, in r²SCAN+rVV10. Some of its molecules are on no cation, and its levels depend on how those are turned, so they aren't compared.", "r²SCAN+rVV10": -53.8, "r²SCAN": -45.8, "PBEsol": -68.4, "LDA": -195.6, "one-shot HSE06": 0.8}], "agreement": {"margin": 3.0, "all methods": {"on_each_member's_sign": {"agree": 1, "disagree": 1, "too_close_to_tell": 1}, "on_each_pair's_order": {"agree": 2, "disagree": 0, "too_close_to_tell": 1}}, "r²SCAN against r²SCAN+rVV10": {"on_each_member's_sign": {"agree": 3, "disagree": 0}, "on_each_pair's_order": {"agree": 2, "disagree": 0, "too_close_to_tell": 1}, "mean_difference": 8.43, "mean_absolute_difference_as_percent_of_the_mean_size": 17.2, "mean_absolute_difference_in_changes_between_members_as_percent_of_their_mean_size": 9.6}, "PBEsol against r²SCAN+rVV10": {"on_each_member's_sign": {"agree": 3, "disagree": 0}, "on_each_pair's_order": {"agree": 2, "disagree": 0, "too_close_to_tell": 1}, "mean_difference": -13.6, "mean_absolute_difference_as_percent_of_the_mean_size": 27.7, "mean_absolute_difference_in_changes_between_members_as_percent_of_their_mean_size": 13.7}, "LDA against r²SCAN+rVV10": {"on_each_member's_sign": {"agree": 3, "disagree": 0}, "on_each_pair's_order": {"agree": 2, "disagree": 0, "too_close_to_tell": 1}, "mean_difference": -141.0, "mean_absolute_difference_as_percent_of_the_mean_size": 285.8, "mean_absolute_difference_in_changes_between_members_as_percent_of_their_mean_size": 39.6}, "one-shot HSE06 against r²SCAN+rVV10": {"on_each_member's_sign": {"agree": 1, "disagree": 1, "too_close_to_tell": 1}, "on_each_pair's_order": {"agree": 2, "disagree": 0, "too_close_to_tell": 1}, "mean_difference": 55.0, "mean_absolute_difference_as_percent_of_the_mean_size": 111.9, "mean_absolute_difference_in_changes_between_members_as_percent_of_their_mean_size": 24.9}}}, {"quantity": "the energy of the change from the bare film, against free H2O at 0 K, in eV for each (H2O taken up)", "methods_and_checks": ["Single points, in VASP unless another code is named, on r²SCAN+rVV10 structures that the learned potential PET-MAD searched, at 0 K with static nuclei. One-shot HSE06 is HSE06's energy and levels on r²SCAN+rVV10's orbitals, without self-consistency. r²SCAN+rVV10's adsorption energies of water, with no vibrations, against 10 heats measured on oxides' powders: 39% off on average (our mark is 25%), and 10 are too large in size; the changes between them are 59% off (mark 50%), and 26 of 33 go the right way. This missed our marks. r²SCAN+rVV10's adsorption energies of water and ammonia, with no vibrations, against 6 from thermal desorption off single faces of TiO2 and MgO: 24% off on average (our mark is 25%), and 5 are too large in size; the changes between them are 40% off (mark 50%), and 6 of 6 go the right way. This met our marks. r²SCAN+rVV10's surface energies with water, against 7 measured on powders: 62% off on average (our mark is 25%), and 0 are too large in size; the changes between them are 92% off (mark 50%), and 13 of 17 go the right way. This missed our marks. A search with twice the effort, from another seed, found a lower form, by over 0.02 J/m², in 3 of 34 films with an ending or moved ions that keep their phase. The largest gain was 0.09 J/m², or 8% of their mean surface energy. The records give the forms so found, but a film with no such start may have missed as much."], "members": [{"member": "HfO2", "note": "A film that we count as having left this phase is 0.34 J/m² lower in r²SCAN+rVV10. Its faces have over 11 μC/cm² of uncancelled charge. Any faces with which it leaves its phase are passed over, so its faces needn't be those that it has at other thicknesses. The bare film that its change counts from is only metastable, 0.27 J/m² over one that has left the phase, in r²SCAN+rVV10. Some of its molecules are on no cation, and its levels depend on how those are turned, so they aren't compared.", "r²SCAN+rVV10": -1.509, "r²SCAN": -1.37, "PBEsol": -1.341, "LDA": -1.712, "one-shot HSE06": -1.199}, {"member": "ZrO2", "note": "A film that we count as having left this phase is 0.31 J/m² lower in r²SCAN+rVV10. Its faces have over 11 μC/cm² of uncancelled charge. Any faces with which it leaves its phase are passed over, so its faces needn't be those that it has at other thicknesses. The bare film that its change counts from is only metastable, 0.24 J/m² over one that has left the phase, in r²SCAN+rVV10. Some of its molecules are on no cation, and its levels depend on how those are turned, so they aren't compared.", "r²SCAN+rVV10": -1.423, "r²SCAN": -1.298, "PBEsol": -1.274, "LDA": -1.636, "one-shot HSE06": -1.162}, {"member": "Hf0.5Zr0.5O2", "note": "A film that we count as having left this phase is 0.30 J/m² lower in r²SCAN+rVV10. Its faces have over 11 μC/cm² of uncancelled charge. The first empty level of the film lies so near the vacuum's that it may be a state of the vacuum. Any faces with which it leaves its phase are passed over, so its faces needn't be those that it has at other thicknesses. The bare film that its change counts from is only metastable, 0.21 J/m² over one that has left the phase, in r²SCAN+rVV10. Some of its molecules are on no cation, and its levels depend on how those are turned, so they aren't compared.", "r²SCAN+rVV10": -1.452, "r²SCAN": -1.321, "PBEsol": -1.299, "LDA": -1.658, "one-shot HSE06": -1.166}], "agreement": {"margin": 0.03, "all methods": {"on_each_member's_sign": {"agree": 3, "disagree": 0}, "on_each_pair's_order": {"agree": 2, "disagree": 0, "too_close_to_tell": 1}}, "r²SCAN against r²SCAN+rVV10": {"on_each_member's_sign": {"agree": 3, "disagree": 0}, "on_each_pair's_order": {"agree": 2, "disagree": 0, "too_close_to_tell": 1}, "mean_difference": 0.132, "mean_absolute_difference_as_percent_of_the_mean_size": 9.0, "mean_absolute_difference_in_changes_between_members_as_percent_of_their_mean_size": 16.3}, "PBEsol against r²SCAN+rVV10": {"on_each_member's_sign": {"agree": 3, "disagree": 0}, "on_each_pair's_order": {"agree": 2, "disagree": 0, "too_close_to_tell": 1}, "mean_difference": 0.157, "mean_absolute_difference_as_percent_of_the_mean_size": 10.7, "mean_absolute_difference_in_changes_between_members_as_percent_of_their_mean_size": 22.1}, "LDA against r²SCAN+rVV10": {"on_each_member's_sign": {"agree": 3, "disagree": 0}, "on_each_pair's_order": {"agree": 2, "disagree": 0, "too_close_to_tell": 1}, "mean_difference": -0.207, "mean_absolute_difference_as_percent_of_the_mean_size": 14.2, "mean_absolute_difference_in_changes_between_members_as_percent_of_their_mean_size": 11.6}, "one-shot HSE06 against r²SCAN+rVV10": {"on_each_member's_sign": {"agree": 3, "disagree": 0}, "on_each_pair's_order": {"agree": 2, "disagree": 0, "too_close_to_tell": 1}, "mean_difference": 0.286, "mean_absolute_difference_as_percent_of_the_mean_size": 19.5, "mean_absolute_difference_in_changes_between_members_as_percent_of_their_mean_size": 57.0}}}, {"quantity": "the polar shift in the film's middle, as a percentage of the crystal's", "methods_and_checks": ["Single points, in VASP unless another code is named, on r²SCAN+rVV10 structures that the learned potential PET-MAD searched, at 0 K with static nuclei. One-shot HSE06 is HSE06's energy and levels on r²SCAN+rVV10's orbitals, without self-consistency. It hasn't been checked against measurements. A search with twice the effort, from another seed, found a lower form, by over 0.02 J/m², in 3 of 34 films with an ending or moved ions that keep their phase. The largest gain was 0.09 J/m², or 8% of their mean surface energy. The records give the forms so found, but a film with no such start may have missed as much. With hydrogen on the faces, the levels depend on which of several nearly tied arrangements is lowest. In 33 of our first 94 watered films with several forms, those within 0.1 eV of each other differed by over 0.5 eV in the vacuum's step, and by up to 1.9 eV, or 30% of an ionisation energy."], "members": [{"member": "HfO2", "note": "A film that we count as having left this phase is 0.34 J/m² lower in r²SCAN+rVV10. Its faces have over 11 μC/cm² of uncancelled charge. Any faces with which it leaves its phase are passed over, so its faces needn't be those that it has at other thicknesses. The bare film that its change counts from is only metastable, 0.27 J/m² over one that has left the phase, in r²SCAN+rVV10. Some of its molecules are on no cation, and its levels depend on how those are turned, so they aren't compared.", "r²SCAN+rVV10": 55.0}, {"member": "ZrO2", "note": "A film that we count as having left this phase is 0.31 J/m² lower in r²SCAN+rVV10. Its faces have over 11 μC/cm² of uncancelled charge. Any faces with which it leaves its phase are passed over, so its faces needn't be those that it has at other thicknesses. The bare film that its change counts from is only metastable, 0.24 J/m² over one that has left the phase, in r²SCAN+rVV10. Some of its molecules are on no cation, and its levels depend on how those are turned, so they aren't compared.", "r²SCAN+rVV10": 48.0}, {"member": "Hf0.5Zr0.5O2", "note": "A film that we count as having left this phase is 0.30 J/m² lower in r²SCAN+rVV10. Its faces have over 11 μC/cm² of uncancelled charge. The first empty level of the film lies so near the vacuum's that it may be a state of the vacuum. Any faces with which it leaves its phase are passed over, so its faces needn't be those that it has at other thicknesses. The bare film that its change counts from is only metastable, 0.21 J/m² over one that has left the phase, in r²SCAN+rVV10. Some of its molecules are on no cation, and its levels depend on how those are turned, so they aren't compared.", "r²SCAN+rVV10": 58.0}]}]}